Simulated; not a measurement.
{"series": "MoOI* → MoI* + O*, on the clean faces of conductors", "what_changes": "the face", "about": "These values are gathered from the members' own records, and the series may have further members that aren't given here. A pair of members is compared in the methods that have both. The methods disagree on it if two put it in opposite orders, each by more than any stated margin, and it's otherwise too close to tell if one is within that margin. Signs are counted likewise. A percentage is null where the mean size is within the margin. Agreement between methods doesn't show that they're right.", "quantities": [{"quantity": "the reaction's energy, in eV", "methods_and_checks": ["Plane-wave PAW DFT. rev-vdW-DF2 made the structures and vibrations, from starts that learned potentials proposed, and r²SCAN+rVV10, optB88-vdW and RPBE are single points on those structures. optB88-vdW is close kin to rev-vdW-DF2, so their agreement shows little, and RPBE has no dispersion, so it binds large fragments too weakly. A star marks what is adsorbed. Each fragment is alone in its cell on a clean face, where a film that grows is crowded and rough. Energies are electronic, with no zero-point energy unless they say so. Against 9 binding energies of H, O and small molecules on Ru, Rh and Ir, derived from measurements, the mean absolute error was 0.33 eV (29% of the mean size) in rev-vdW-DF2, 0.49 (43%) in r²SCAN+rVV10, 0.33 (29%) in optB88-vdW and 0.29 (25%) in RPBE. In rev-vdW-DF2, all of them were too strong. RPBE's error is mostly that of NH₃ and two alkanes, which it binds too weakly or not at all. In rev-vdW-DF2, 7 differences between them of over 0.2 eV (0.61 on average) were 25% off, and 100% had the right sign. So rev-vdW-DF2 missed our pass mark (0.2 eV and 25%, with differences under 50% off and 85% right in sign). Trends between faces are barely tested. No measured case had a halogen, a precursor or a large ligand, or was on Mo or a compound. In all 26 whole reactions that were checked against tabulated enthalpies (of metal halides, carbonyls and RuO₄), all four methods put the way from the gaseous precursor to the film too far uphill, by a mean 1.6 to 1.9 eV a molecule (47% to 57% of the mean size). Their spread doesn't show this error, and how it's shared among the steps is unknown."], "members": [{"member": "Mo(110)", "rev-vdW-DF2": -0.11, "r²SCAN+rVV10": -0.08, "optB88-vdW": -0.13, "RPBE": -0.17}, {"member": "Mo(111)", "rev-vdW-DF2": 0.25, "r²SCAN+rVV10": 0.25, "optB88-vdW": 0.26, "RPBE": 0.49}, {"member": "Mo(321)", "rev-vdW-DF2": 0.06, "r²SCAN+rVV10": 0.07, "optB88-vdW": 0.06, "RPBE": 0.01}, {"member": "Mo₃Si(110)", "rev-vdW-DF2": 0.47, "r²SCAN+rVV10": 0.53, "optB88-vdW": 0.42, "RPBE": 0.25}, {"member": "Mo₅Si₃(110)", "rev-vdW-DF2": -0.08, "r²SCAN+rVV10": -0.18, "optB88-vdW": -0.08, "RPBE": -0.1}, {"member": "hexagonal MoSi₂(10-11)", "rev-vdW-DF2": 0.12, "r²SCAN+rVV10": -0.1, "optB88-vdW": 0.17, "RPBE": -0.29}, {"member": "tetragonal MoSi₂(110)", "rev-vdW-DF2": 0.77, "r²SCAN+rVV10": 0.8, "optB88-vdW": 0.75, "RPBE": 0.84}, {"member": "tetragonal MoSi₂(112)", "rev-vdW-DF2": -0.02, "r²SCAN+rVV10": 0.02, "optB88-vdW": -0.05, "RPBE": -0.02}], "agreement": {"margin": 0.05, "all methods but RPBE": {"on_each_member's_sign": {"agree": 6, "disagree": 1, "too_close_to_tell": 1}, "on_each_pair's_order": {"agree": 22, "disagree": 2, "too_close_to_tell": 4}}, "all methods": {"on_each_member's_sign": {"agree": 5, "disagree": 1, "too_close_to_tell": 2}, "on_each_pair's_order": {"agree": 20, "disagree": 6, "too_close_to_tell": 2}}, "r²SCAN+rVV10 against rev-vdW-DF2": {"on_each_member's_sign": {"agree": 6, "disagree": 1, "too_close_to_tell": 1}, "on_each_pair's_order": {"agree": 23, "disagree": 2, "too_close_to_tell": 3}, "mean_difference": -0.0187, "mean_absolute_difference_as_percent_of_the_mean_size": 26.1, "mean_absolute_difference_in_changes_between_members_as_percent_of_their_mean_size": 28.3}, "optB88-vdW against rev-vdW-DF2": {"on_each_member's_sign": {"agree": 7, "disagree": 0, "too_close_to_tell": 1}, "on_each_pair's_order": {"agree": 26, "disagree": 0, "too_close_to_tell": 2}, "mean_difference": -0.0075, "mean_absolute_difference_as_percent_of_the_mean_size": 9.6, "mean_absolute_difference_in_changes_between_members_as_percent_of_their_mean_size": 10.0}, "RPBE against rev-vdW-DF2": {"on_each_member's_sign": {"agree": 5, "disagree": 1, "too_close_to_tell": 2}, "on_each_pair's_order": {"agree": 21, "disagree": 5, "too_close_to_tell": 2}, "mean_difference": -0.0563, "mean_absolute_difference_as_percent_of_the_mean_size": 56.9, "mean_absolute_difference_in_changes_between_members_as_percent_of_their_mean_size": 63.5}}}, {"quantity": "the barrier, as the rise from the reactants to the highest of them, the top and the products, in eV", "methods_and_checks": ["Plane-wave PAW DFT. rev-vdW-DF2 made the structures and vibrations, from starts that learned potentials proposed, and r²SCAN+rVV10, optB88-vdW and RPBE are single points on those structures. optB88-vdW is close kin to rev-vdW-DF2, so their agreement shows little, and RPBE has no dispersion, so it binds large fragments too weakly. A star marks what is adsorbed. Each fragment is alone in its cell on a clean face, where a film that grows is crowded and rough. Energies are electronic, with no zero-point energy unless they say so. Against 15 barriers of small molecules on Ru, Rh, Ir and NiAl, derived from measurements (three are those of functionals that match molecular beams, one of them RPBE), the mean absolute error was 0.41 eV (46% of the mean size) in rev-vdW-DF2, 0.50 (55%) in r²SCAN+rVV10, 0.35 (39%) in optB88-vdW and 0.16 (18%) in RPBE. On average rev-vdW-DF2 put the 7 from the gas 0.56 eV (77%) too low, the 5 splittings on the surface 0.29 eV (31%) too low and the 3 recombinations 0.28 eV (22%) too high. In rev-vdW-DF2, 29 differences between them of over 0.2 eV (0.87 on average) were 58% off, and 86% had the right sign. So rev-vdW-DF2 missed our pass mark (0.2 eV and 25%, with differences under 50% off and 85% right in sign). RPBE met it. Trends between faces are barely tested. No measured case had a halogen, a precursor or a large ligand, or was on Mo or a silicide. In all 26 whole reactions that were checked against tabulated enthalpies (of metal halides, carbonyls and RuO₄), all four methods put the way from the gaseous precursor to the film too far uphill, by a mean 1.6 to 1.9 eV a molecule (47% to 57% of the mean size). Their spread doesn't show this error, and how it's shared among the steps is unknown."], "members": [{"member": "Mo(110)", "rev-vdW-DF2": 0.39, "r²SCAN+rVV10": 0.4, "optB88-vdW": 0.38, "RPBE": 0.35}, {"member": "Mo(111)", "rev-vdW-DF2": 0.89, "r²SCAN+rVV10": 0.99, "optB88-vdW": 0.84, "RPBE": 0.76}, {"member": "Mo(321)", "rev-vdW-DF2": 0.65, "r²SCAN+rVV10": 0.7, "optB88-vdW": 0.64, "RPBE": 0.63}, {"member": "Mo₃Si(110)", "rev-vdW-DF2": 1.02, "r²SCAN+rVV10": 1.09, "optB88-vdW": 0.96, "RPBE": 0.86}, {"member": "Mo₅Si₃(110)", "rev-vdW-DF2": 0.49, "r²SCAN+rVV10": 0.48, "optB88-vdW": 0.5, "RPBE": 0.42}, {"member": "hexagonal MoSi₂(10-11)", "rev-vdW-DF2": 0.49, "r²SCAN+rVV10": 0.39, "optB88-vdW": 0.5, "RPBE": 0.22}, {"member": "tetragonal MoSi₂(110)", "note": "On a rigid slab the saddle has no imaginary mode, so its lowest one is left out of the rates.", "rev-vdW-DF2": 1.15, "r²SCAN+rVV10": 1.25, "optB88-vdW": 1.07, "RPBE": 1.23}, {"member": "tetragonal MoSi₂(112)", "rev-vdW-DF2": 0.98, "r²SCAN+rVV10": 1.14, "optB88-vdW": 0.96, "RPBE": 1.07}], "agreement": {"margin": 0.05, "all methods but RPBE": {"on_each_member's_sign": {"agree": 8, "disagree": 0}, "on_each_pair's_order": {"agree": 25, "disagree": 0, "too_close_to_tell": 3}}, "all methods": {"on_each_member's_sign": {"agree": 8, "disagree": 0}, "on_each_pair's_order": {"agree": 25, "disagree": 1, "too_close_to_tell": 2}}, "r²SCAN+rVV10 against rev-vdW-DF2": {"on_each_member's_sign": {"agree": 8, "disagree": 0}, "on_each_pair's_order": {"agree": 25, "disagree": 0, "too_close_to_tell": 3}, "mean_difference": 0.0475, "mean_absolute_difference_as_percent_of_the_mean_size": 9.9, "mean_absolute_difference_in_changes_between_members_as_percent_of_their_mean_size": 27.5}, "optB88-vdW against rev-vdW-DF2": {"on_each_member's_sign": {"agree": 8, "disagree": 0}, "on_each_pair's_order": {"agree": 26, "disagree": 0, "too_close_to_tell": 2}, "mean_difference": -0.0262, "mean_absolute_difference_as_percent_of_the_mean_size": 4.1, "mean_absolute_difference_in_changes_between_members_as_percent_of_their_mean_size": 11.5}, "RPBE against rev-vdW-DF2": {"on_each_member's_sign": {"agree": 8, "disagree": 0}, "on_each_pair's_order": {"agree": 25, "disagree": 1, "too_close_to_tell": 2}, "mean_difference": -0.065, "mean_absolute_difference_as_percent_of_the_mean_size": 14.2, "mean_absolute_difference_in_changes_between_members_as_percent_of_their_mean_size": 42.1}}}]}